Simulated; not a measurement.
{"title": "AsHC(CH₃)₃* → AsH* + H* + CH₂C(CH₃)₂(g), at the two atoms of one dimer (Si–AsHC(CH₃)₃ and Si–H) on Si(001)-2×1", "sort": "β-hydride elimination", "process": "epitaxy on Si from the vapour, or its doping, pretreatment or contamination", "equation": "AsHC(CH₃)₃* → AsH* + H* + CH₂C(CH₃)₂(g)", "surface": "Si(001)-2×1: rows of dimers, eight to a cell. It is clean but for the reacting site. The site is the two atoms of one dimer (Si and Si), of which the first bears AsHC(CH₃)₃ and the second H. In the equation, * marks a group on the surface.", "series": [{"series": "β-hydride elimination, as the reaction changes (crystal: Si; face: (001)-2×1; cover of the other sites: none; site: the two atoms of one dimer; other atom's group: H)", "what_changes": "the reaction", "here": "AsHC(CH₃)₃* → AsH* + H* + CH₂C(CH₃)₂(g), at the two atoms of one dimer (Si–AsHC(CH₃)₃ and Si–H)"}, {"series": "β-hydride elimination, as the crystal changes (reaction: AsHC(CH₃)₃* → AsH* + H* + CH₂C(CH₃)₂(g); face: (001)-2×1; cover of the other sites: none; site: the two atoms of one dimer; other atom's group: H)", "what_changes": "the crystal", "here": "Si, at the two atoms of one dimer (Si–AsHC(CH₃)₃ and Si–H)"}, {"series": "β-hydride elimination, as the top layers change (reaction: AsHC(CH₃)₃* → AsH* + H* + CH₂C(CH₃)₂(g); crystal: Si; face: (001)-2×1; cover of the other sites: none; site: the two atoms of one dimer; other atom's group: H)", "what_changes": "the top layers", "here": "the crystal's own, at the two atoms of one dimer (Si–AsHC(CH₃)₃ and Si–H)"}], "method": {"slab": "The slab has 7 atomic layers, and was built at the bulk's r²SCAN+rVV10 lattice constants. Its lowest two layers are held, as is the underside's ending of H. The top's reconstruction and cover were chosen, and weren't tested against others. For this record DFT relaxed all but the 64 held atoms of the slab's 160 (Si₁₁₂AsC₄H₄₃), in a periodic cell of 15.37 by 15.37 Å at 90° (2.36 nm²) that is 27.5 Å high.", "dft": "Plane-wave PAW DFT in our DFT code, with a cutoff of 510 eV (around which the plane waves fade out), the single k-point (0.25, 0.25), Gaussian smearing of 0.02 eV and a dipole correction. Each gas is one molecule in a box, at the same cutoff. Structures were converged on r²SCAN+rVV10's own forces, to 0.03 eV/Å unless a doubt says otherwise, by our optimiser, in which a learned potential only chooses the next point. Each energy is then a single point with a search for lower electronic states, magnetic ones included. The values in HSE06-D3(BJ), rev-vdW-DF2 and RPBE are such single points on r²SCAN+rVV10's structures, and not those methods' own minima or saddles. RPBE has no dispersion term, so can put a state that dispersion binds, as it does a large adsorbed molecule, far too high.", "search": "Paths were searched with the potential PET-MAD (PET-MAD-S 1.6, learned from r²SCAN without spin), with D3(BJ) added. From 9 choices of reacting atoms it relaxed 112 poses with the bonds half made, tried to climb from 16 of them to saddles, and drove the bonds from 10 other starts, and found 5 paths, repeats included. The choices were of these sorts: the group's β H atom goes to a surface Si atom that is two bonds from its site; the group's β H atom goes to a surface Si atom that is three or more bonds from its site. 2 of the lowest paths were then tried in DFT. The record gives one that runs downhill from the gas if there is one, and otherwise the lowest, preferring those without side reactions. Each saddle has a negative curvature in DFT, and was followed down on both sides. A lower path, or another reaction altogether, may exist.", "zero_point_terms": "They are harmonic, from the vibrations of 20 atoms at and around the reacting bonds, with all the others held. Each is for r²SCAN+rVV10's own states, and needn't suit a method whose value is between others.", "warnings": "The optimiser's points go through the program's interface for dynamics, which can warn of a trajectory's energy whenever the search jumps to an unrelated structure. A real change of electronic state at a given structure shows against its single point, and is then listed as a doubt."}, "known_errors": ["Too few measurements were found to check this sort of step. Against 2 barriers to ethylene's leaving from ethyl groups on Si(001), with and without Ge, with zero-point terms added and the lowest of our mechanisms for each, r²SCAN+rVV10 was off by 0.06 eV on average (3% of their mean size), and too high in 1. On the same structures the error was 0.17 eV (9%) in HSE06-D3(BJ), 0.16 eV (8%) in rev-vdW-DF2, 0.59 eV (31%) in RPBE. Both references rest on desorption peaks with an assumed prefactor, and are uncertain by about 15%.", "In 94 random steps of this kind, a second search with two to four times the tries found a path more than 0.1 eV lower, or one with no barrier, in 6, where barriers averaged 1.0 eV. Six slower ones hadn't ended, and neither search can find a mechanism that wasn't among its routes.", "On our structures, mostly of non-metals, VASP's single points repeated 133 of r²SCAN+rVV10's barriers to 0.008 eV on average (1% of their mean size), and 159 reaction energies to 0.012 eV (1%). A finer k-mesh moved such values by under 0.01 eV on average (under 1%), and by 0.17 eV at most.", "Energies are electronic ones, extrapolated to no smearing, with no zero-point, thermal or entropy terms and no spin–orbit coupling. They hold for this slab and coverage, and the slab's size wasn't varied for this case."], "doubts": ["Some of these results are doubtful; see the notes after them."], "reacting_bonds": {"site_and_mechanism": "the group's β H atom goes to a surface Si atom that is two bonds from its site", "bonds_to_form": ["H155–Si7"], "bonds_to_break": ["C152–H155", "As146–C147"], "bonds_free_to_break_or_stay": ["As146–C152"]}, "outcome": "Two saddles were found on the path.", "values": [{"quantity": "barrier", "definition": "The energy of saddle 1 less that of the surface before the step. It's the path's largest rise from a minimum to a later saddle. The path itself starts 0.06 eV above the latter, and no barrier between those two was calculated.", "eV": {"r²SCAN+rVV10": 1.4, "HSE06-D3(BJ)": 1.6, "rev-vdW-DF2": 1.63, "RPBE": 1.45}, "agreement": "The slab's 3 methods with dispersion span 0.23 eV, or 16% of r²SCAN+rVV10's value.", "zero_point_term_to_add_eV": {"r²SCAN+rVV10": -0.21}}, {"quantity": "reverse barrier", "definition": "The energy of saddle 1 less that of the path's end. It's the largest such rise on the way back from the path's end.", "eV": {"r²SCAN+rVV10": 0.53, "HSE06-D3(BJ)": 0.59, "rev-vdW-DF2": 0.64, "RPBE": 0.9}, "agreement": "The slab's 3 methods with dispersion span 0.11 eV, or 21% of r²SCAN+rVV10's value.", "zero_point_term_to_add_eV": {"r²SCAN+rVV10": -0.03}}, {"quantity": "reaction energy", "definition": "The energy of the products apart less that of the surface before the step. It's negative where the step releases energy. The surface after was relaxed from this path's end, and may not be in its lowest form.", "eV": {"r²SCAN+rVV10": 1.16, "HSE06-D3(BJ)": 1.35, "rev-vdW-DF2": 1.29, "RPBE": 0.38}, "agreement": "The slab's 3 methods with dispersion agree on the sign, and span 0.19 eV, or 16% of r²SCAN+rVV10's value. RPBE, without dispersion, has the same sign as r²SCAN+rVV10.", "zero_point_term_to_add_eV": {"r²SCAN+rVV10": -0.19}}, {"quantity": "reaction energy to the lowest product found", "definition": "The same equation's energy, to the lowest product of a separate search over sites and conformers, which a learned potential proposed and DFT relaxed. No path to that product was calculated. This case's series take this value. Its route or site, before it relaxed: the group's β H atom goes to a surface Si atom that is three or more bonds from its site. In it Si8 is bonded to H150, Si24, Si20 and Si7; As146 is bonded to H160, Si11 and Si7; H150 is bonded to Si8.", "eV": {"r²SCAN+rVV10": 0.35, "HSE06-D3(BJ)": 0.51, "rev-vdW-DF2": 0.35, "RPBE": -0.45}, "agreement": "The slab's 3 methods with dispersion agree on the sign, and span 0.16 eV, or 46% of r²SCAN+rVV10's value. RPBE, without dispersion, has the opposite sign to r²SCAN+rVV10."}, {"quantity": "reaction energy before anything leaves", "definition": "The energy of the path's end less that of the surface before the step.", "eV": {"r²SCAN+rVV10": 0.87, "HSE06-D3(BJ)": 1.01, "rev-vdW-DF2": 0.99, "RPBE": 0.55}, "agreement": "The slab's 3 methods with dispersion agree on the sign, and span 0.14 eV, or 16% of r²SCAN+rVV10's value. RPBE, without dispersion, has the same sign as r²SCAN+rVV10.", "zero_point_term_to_add_eV": {"r²SCAN+rVV10": -0.17}}, {"quantity": "desorption energy of what leaves", "definition": "The energy of the products apart less that of the path's end. It includes the surface's relaxation afterwards, and no barrier to it was searched for.", "eV": {"r²SCAN+rVV10": 0.29, "HSE06-D3(BJ)": 0.34, "rev-vdW-DF2": 0.3, "RPBE": -0.18}, "agreement": "The slab's 3 methods with dispersion agree on the sign, and span 0.05 eV, or 17% of r²SCAN+rVV10's value. RPBE, without dispersion, has the opposite sign to r²SCAN+rVV10.", "zero_point_term_to_add_eV": {"r²SCAN+rVV10": -0.02}}], "rate_constants": {"about": "log₁₀ of rates in s⁻¹ over one saddle at one site, by harmonic transition-state theory. Each takes its method's energies, and r²SCAN+rVV10's quantum vibrations of the atoms that the zero-point terms cover, with those under 50 cm⁻¹ raised to that. The spread is that of the methods with dispersion. It isn't the whole error, since tunnelling, other paths, anharmonic motion and the other atoms' entropy are left out. None is given where a barrier is too low for the theory, or from a molecule that the method binds by under 3kT. They haven't been checked against measurements, and aren't rates of growth or etching.", "tables": [{"of": "From the surface before the step over saddle 1.", "rates": [{"celsius": 400, "log10_per_second": {"r²SCAN+rVV10": 3.8, "HSE06-D3(BJ)": 2.3, "rev-vdW-DF2": 2.1, "RPBE": 3.4}, "spread_in_decades": 1.7}, {"celsius": 600, "log10_per_second": {"r²SCAN+rVV10": 5.9, "HSE06-D3(BJ)": 4.8, "rev-vdW-DF2": 4.6, "RPBE": 5.7}, "spread_in_decades": 1.3}, {"celsius": 800, "log10_per_second": {"r²SCAN+rVV10": 7.3, "HSE06-D3(BJ)": 6.4, "rev-vdW-DF2": 6.2, "RPBE": 7.1}, "spread_in_decades": 1.1}, {"celsius": 1000, "log10_per_second": {"r²SCAN+rVV10": 8.3, "HSE06-D3(BJ)": 7.5, "rev-vdW-DF2": 7.4, "RPBE": 8.1}, "spread_in_decades": 0.9}]}, {"of": "Backwards from the path's end over saddle 1. The molecule can desorb instead, so this doesn't rank gases by how readily they react.", "rates": [{"celsius": 400, "log10_per_second": {"r²SCAN+rVV10": 6.6, "HSE06-D3(BJ)": 6.2, "rev-vdW-DF2": 5.8, "RPBE": null}, "spread_in_decades": 0.8}, {"celsius": 600, "log10_per_second": {"r²SCAN+rVV10": 7.4, "HSE06-D3(BJ)": 7.1, "rev-vdW-DF2": 6.8, "RPBE": null}, "spread_in_decades": 0.6}, {"celsius": 800, "log10_per_second": {"r²SCAN+rVV10": null, "HSE06-D3(BJ)": 7.7, "rev-vdW-DF2": 7.4, "RPBE": null}}]}]}, "notes": ["HSE06-D3(BJ)'s values are less sure, since the program warned of the surface before the step, saddle 1, saddle 2, the path's end and the surface after the step (dispersion reference change)."], "states": {"about": "All of these are r²SCAN+rVV10's, unless a key names another method. An atom's number is its place in the cell, and a bonded neighbour is any atom within about 1.3 times the sum of the covalent radii, which at a saddle can be a mere contact. Energies count from the surface before the step, with any arriving gas far away. An imaginary wavenumber is from DFT's curvature along a direction that the optimiser's model gave, so its size is a lower limit. Stiff vibrations are the harmonic ones above 1300 cm⁻¹, of the atoms around the reacting bonds alone. Bader's charges are left out where their basins were doubtful, and on a slab with covalent bonds between like atoms, where their signs can mislead. Löwdin's are on another scale, and are too positive by the electrons that their orbitals miss, as their mean shows. Atoms' moments are Hirshfeld's. A slab's gap and edges are those of the whole thin slab at its k-points, surface states and underside included, so they aren't the material's own. Those points omit Γ, so they can overstate even the slab's gap, and serve only to compare states. Where a molecule has no bound empty level, its LUMO is a state of its box. The dipole is the whole cell's, and is positive where its positive end is on top.", "in_order": [{"state": "the surface before the step", "is": "a minimum", "energy_eV": 0.0, "lengths_Å": {"H155–Si7": 6.18, "C152–H155": 1.09, "As146–C147": 2.02, "As146–C152": 2.85}, "bonded_neighbours_Å": {"Si7": "Si8 2.31, Si19 2.33, Si23 2.33", "As146": "H160 1.52, C147 2.02, Si11 2.37", "C147": "C156 1.52, C152 1.52, C148 1.53, As146 2.02", "C152": "H154 1.09, H155 1.09, H153 1.10, C147 1.52", "H155": "C152 1.09"}, "loewdin_charges_e": {"Si7": 0.23, "As146": 0.16, "C147": -0.02, "C152": -0.44, "H155": 0.16, "mean of all atoms": 0.04}, "gap_eV": {"r²SCAN+rVV10": 0.64, "HSE06-D3(BJ)": 1.02}, "band_edges_from_the_vacuum_eV": {"r²SCAN+rVV10": {"highest_filled": -5.16, "lowest_empty": -4.52}, "HSE06-D3(BJ)": {"highest_filled": -5.34, "lowest_empty": -4.32}}, "dipole_e_Å": -0.05}, {"state": "the path's start", "is": "a minimum", "energy_eV": 0.06, "lengths_Å": {"H155–Si7": 2.93, "C152–H155": 1.09, "As146–C147": 2.02, "As146–C152": 2.86}}, {"state": "saddle 1", "is": "a saddle", "energy_eV": 1.4, "lengths_Å": {"H155–Si7": 1.56, "C152–H155": 1.82, "As146–C147": 2.03, "As146–C152": 2.89}, "angles_deg": {"C152–H155–Si7": 164}, "imaginary_wavenumber_per_cm": 342, "bonded_neighbours_Å": {"Si7": "H155 1.56, Si23 2.35, Si19 2.36, Si8 2.39", "As146": "H160 1.52, C147 2.03, Si11 2.38", "C147": "C152 1.49, C156 1.52, C148 1.54, As146 2.03", "C152": "H154 1.09, H153 1.09, C147 1.49", "H155": "Si7 1.56"}, "loewdin_charges_e": {"Si7": 0.12, "As146": 0.13, "C147": -0.02, "C152": -0.31, "H155": -0.02, "mean of all atoms": 0.04}, "moments_muB": {"cell": 0.0, "Si8": 0.56, "C152": -0.55}, "gap_eV": {"r²SCAN+rVV10": 0.54, "HSE06-D3(BJ)": 0.99}, "dipole_e_Å": 0.17}, {"state": "intermediate 1", "is": "a minimum", "energy_eV": 1.18, "lengths_Å": {"H155–Si7": 1.49, "C152–H155": 3.11, "As146–C147": 2.07, "As146–C152": 2.79}}, {"state": "saddle 2", "is": "a saddle", "energy_eV": 1.31, "lengths_Å": {"H155–Si7": 1.49, "C152–H155": 3.12, "As146–C147": 2.45, "As146–C152": 3.0}, "angles_deg": {"C152–H155–Si7": 127}, "imaginary_wavenumber_per_cm": 249, "bonded_neighbours_Å": {"Si7": "H155 1.49, Si19 2.35, Si23 2.36, Si8 2.39", "As146": "H160 1.53, Si11 2.37, C147 2.45", "C147": "C152 1.39, C156 1.51, C148 1.51, As146 2.45", "C152": "H153 1.08, H154 1.08, C147 1.39", "H155": "Si7 1.49"}, "loewdin_charges_e": {"Si7": 0.15, "As146": 0.02, "C147": 0.08, "C152": -0.3, "H155": -0.06, "mean of all atoms": 0.04}, "moments_muB": {"cell": 0.0, "Si8": 0.59, "C152": -0.42, "As146": -0.39}, "gap_eV": {"r²SCAN+rVV10": 0.36, "HSE06-D3(BJ)": 0.74}, "dipole_e_Å": 0.15}, {"state": "the path's end", "is": "a minimum", "energy_eV": 0.87, "lengths_Å": {"H155–Si7": 1.49, "C152–H155": 3.85, "As146–C147": 3.5, "As146–C152": 2.93}, "bonded_neighbours_Å": {"Si7": "H155 1.49, Si23 2.36, Si19 2.36, Si8 2.40", "As146": "H160 1.52, Si11 2.35", "C147": "C152 1.34, C156 1.49, C148 1.49", "C152": "H153 1.08, H154 1.08, C147 1.34", "H155": "Si7 1.49"}, "loewdin_charges_e": {"Si7": 0.16, "As146": -0.01, "C147": 0.13, "C152": -0.34, "H155": -0.05, "mean of all atoms": 0.04}, "moments_muB": {"cell": 0.0, "As146": -0.64, "Si8": 0.57, "C147": -0.12}, "gap_eV": {"r²SCAN+rVV10": 0.6, "HSE06-D3(BJ)": 1.01}, "dipole_e_Å": 0.08}, {"state": "the surface after the step", "is": "a minimum", "lengths_Å": {"H155–Si7": 1.49}, "stiff_vibrations_per_cm": [2138, 2163], "bonded_neighbours_Å": {"Si7": "H155 1.49, Si23 2.36, Si19 2.36, Si8 2.40", "As146": "H160 1.53, Si11 2.35", "H155": "Si7 1.49"}, "loewdin_charges_e": {"Si7": 0.16, "As146": 0.01, "H155": -0.04, "mean of all atoms": 0.04}, "moments_muB": {"cell": 0.0, "As146": -0.8, "Si8": 0.59}, "gap_eV": {"r²SCAN+rVV10": 0.65, "HSE06-D3(BJ)": 1.02}, "band_edges_from_the_vacuum_eV": {"r²SCAN+rVV10": {"highest_filled": -5.29, "lowest_empty": -4.64}, "HSE06-D3(BJ)": {"highest_filled": -5.45, "lowest_empty": -4.42}}, "dipole_e_Å": -0.22}, {"state": "the leaving gas", "is": "a molecule of C₄H₈", "bonded_neighbours_Å": {"C147": "C152 1.33, C148 1.50, C156 1.50", "C152": "H153 1.08, H154 1.08, C147 1.33"}, "loewdin_charges_e": {"C147": 0.1, "C152": -0.36, "mean of all atoms": 0.04}, "homo_lumo_gap_eV": {"r²SCAN+rVV10": 5.79, "HSE06-D3(BJ)": 6.18}}]}, "structures": {"about": "Positions in Å of the reacting groups and the atoms that hold them, with the vacuum along +z. The slab is periodic in its plane, so two bonded atoms may be printed a cell apart. The minima and saddles are r²SCAN+rVV10's.", "the path's start": "Si7 8.73 3.81 14.52; Si8 10.93 3.85 15.23; Si11 8.42 7.69 15.02; Si19 7.79 1.80 13.82; Si23 7.80 5.80 13.73; As146 6.99 7.94 16.90; C147 7.43 6.41 18.13; C148 6.91 6.82 19.50; H149 5.84 7.06 19.47; H150 7.05 6.00 20.21; H151 7.44 7.69 19.89; C152 6.66 5.19 17.62; H153 6.82 4.34 18.29; H154 5.59 5.38 17.57; H155 6.99 4.89 16.62; C156 8.92 6.11 18.19; H157 9.11 5.30 18.91; H158 9.32 5.79 17.23; H159 9.49 6.99 18.52; H160 7.92 8.96 17.55", "saddle 1": "Si7 8.35 3.86 14.96; Si8 10.74 3.86 14.92; Si11 8.40 7.64 15.00; Si19 7.80 1.87 13.82; Si23 7.81 5.77 13.70; As146 7.01 7.66 16.93; C147 7.71 6.22 18.19; C148 7.21 6.69 19.57; H149 6.13 6.81 19.60; H150 7.48 5.95 20.33; H151 7.67 7.64 19.85; C152 7.06 4.92 17.87; H153 7.39 4.06 18.44; H154 6.02 4.90 17.54; H155 7.78 4.14 16.39; C156 9.22 6.11 18.20; H157 9.53 5.36 18.95; H158 9.61 5.78 17.23; H159 9.70 7.06 18.45; H160 7.77 8.80 17.60", "saddle 2": "Si7 8.37 3.80 14.97; Si8 10.76 3.85 14.94; Si11 8.39 7.72 15.00; Si19 7.80 1.85 13.78; Si23 7.77 5.78 13.81; As146 7.14 8.51 16.86; C147 7.11 6.64 18.45; C148 6.74 7.44 19.68; H149 5.73 7.84 19.61; H150 6.78 6.78 20.55; H151 7.43 8.26 19.85; C152 6.13 5.87 17.85; H153 6.38 5.12 17.11; H154 5.08 6.07 18.02; H155 7.88 3.75 16.37; C156 8.54 6.17 18.42; H157 8.69 5.41 19.20; H158 8.80 5.70 17.46; H159 9.25 6.98 18.61; H160 8.40 9.16 17.43", "the path's end": "Si7 8.36 3.84 14.97; Si8 10.75 3.85 14.94; Si11 8.38 7.67 15.01; Si19 7.80 1.87 13.80; Si23 7.80 5.77 13.75; As146 7.01 7.79 16.90; C147 9.42 6.51 19.10; C148 10.17 7.74 19.49; H149 9.53 8.49 19.93; H150 10.97 7.50 20.20; H151 10.67 8.18 18.61; C152 8.09 6.41 19.26; H153 7.56 5.51 19.00; H154 7.52 7.19 19.75; H155 7.84 3.87 16.38; C156 10.22 5.40 18.50; H157 11.01 5.08 19.19; H158 9.61 4.54 18.25; H159 10.74 5.74 17.59; H160 7.73 9.02 17.44"}, "notes_on_the_results": {"doubts": ["In at least one state a bare dimer is flat, with opposed spins, where the clean face's are buckled. ", "The program warned of the lowest product in HSE06-D3(BJ) (dispersion reference change)."]}, "run_times": ["relaxations with the learned potential PET-MAD and D3(BJ) (160 atoms): 84 s on 8 vCPUs (AMD EPYC).", "r²SCAN+rVV10 relaxation in our DFT code, with the learned potential PET-MAD choosing the steps, 16 runs (148 to 160 atoms): 97 to 528 s each on 16 vCPUs (AMD EPYC, Intel Xeon).", "r²SCAN+rVV10 single point in our DFT code, with a search for lower electronic states, 26 runs (148 to 160 atoms): 208 to 1,066 s each on 16 vCPUs (AMD EPYC, AMD EPYC 9755, Intel Xeon, Intel Xeon 6975P-C).", "search for the step's paths with the learned potential PET-MAD and D3(BJ) (160 atoms): 4,173 s on 16 vCPUs (AMD EPYC).", "r²SCAN+rVV10 search for saddles and their ends in our DFT code, with the learned potential PET-MAD choosing the steps, 2 runs (160 atoms): 2,986 to 5,604 s each on 16 vCPUs (AMD EPYC).", "search for the lowest product with the learned potential PET-MAD and D3(BJ), 2 runs (160 atoms): 480 to 687 s each on 16 vCPUs (AMD EPYC).", "r²SCAN+rVV10 relaxation of a molecule in our DFT code, with the learned potential PET-MAD choosing the steps (12 atoms): 22 s on 8 vCPUs (AMD EPYC).", "r²SCAN+rVV10 single point of a molecule in our DFT code, with a search for lower electronic states (12 atoms): 27 s on 8 vCPUs (AMD EPYC).", "rev-vdW-DF2 single point in our DFT code, with a search for lower electronic states, 2 runs (148 to 160 atoms): 123 to 158 s each on 16 vCPUs (AMD EPYC, Intel Xeon).", "RPBE single point in our DFT code, with a search for lower electronic states, 2 runs (148 to 160 atoms): 97 to 159 s each on 16 vCPUs (Intel Xeon).", "HSE06-D3(BJ) single point in our DFT code, with a search for lower electronic states (148 atoms): 25 s on one H100.", "rev-vdW-DF2 single point of a molecule in our DFT code, with a search for lower electronic states (12 atoms): 22 s on 8 vCPUs (AMD EPYC).", "RPBE single point of a molecule in our DFT code, with a search for lower electronic states (12 atoms): 13 s on 8 vCPUs (AMD EPYC).", "HSE06-D3(BJ) single point of a molecule in our DFT code, with a search for lower electronic states (12 atoms): 30 s on 8 vCPUs (AMD EPYC).", "HSE06-D3(BJ) single point in our DFT code, with a search for lower electronic states (160 atoms): 26 s on one H200.", "rev-vdW-DF2 single points on 4 structures in our DFT code, with a search for lower electronic states (160 atoms): 1,226 s on 16 vCPUs (AMD EPYC).", "RPBE single points on 4 structures in our DFT code, with a search for lower electronic states (160 atoms): 804 s on 16 vCPUs (AMD EPYC).", "HSE06-D3(BJ) single points on 4 structures in our DFT code, with a search for lower electronic states (160 atoms): 93 s on one H200.", "r²SCAN+rVV10 force constants by finite differences in our DFT code, 5 runs (148 to 160 atoms): 1,649 to 16,669 s each on 16 vCPUs (AMD EPYC, Intel Xeon).", "r²SCAN+rVV10 force constants by finite differences in our DFT code (12 atoms): 296 s on 8 vCPUs (AMD EPYC)."]}